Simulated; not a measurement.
{"material": "BaIrIn2", "space_group": "Cmcm (63)", "method": "Plane-wave PAW DFT in our DFT code, on a perfect, fully ordered crystal, which may really be disordered, or stable only at another pressure or temperature. The main method, r²SCAN, relaxed it at 0 K within its space group, and searched its primitive cell for a lower electronic or magnetic state. Its Fermi surface is in r²SCAN, PBEsol, LAK (the meta-GGA of Lebeda, Aschebrock and Kümmel), HSE06 and r²SCAN with spin–orbit coupling, all from that structure and any moments, with no further search. Spin–orbit coupling is left out unless it's named. The interpolated bands were cut into sheets at a row of energies, for a thermal mean at 295 K, and Chambers's formula was summed over the electrons' semiclassical orbits on them, without magnetic breakdown. Except in any section on phonons, the scattering isn't calculated. Every state is assumed to have either the same mean free path λ or the same relaxation time, whose size then cancels from the weak-field Hall coefficient. In r²SCAN, PBEsol, LAK, HSE06 and r²SCAN with spin–orbit coupling the sheets are the program's coarser ones, since the run with the usual ones failed. The Hall tensors for assumed scattering in r²SCAN, PBEsol, LAK, HSE06 and r²SCAN with spin–orbit coupling, at 295 K, and any bands' parts of them, come instead from further runs, in which our own code summed the weak-field limit of Chambers's formula over the sheets' triangles, with no orbits. Those sheets were cut at the usual accuracy, though in PBEsol, LAK and HSE06 without the program's optional refinement.", "definitions": "The Hall tensor R is that of E = (R B) × J, and is negative for electrons. Its mean is a third of its trace. The Hall density is 1/|eR|, from that mean, and counts the carriers only for a single round pocket. ρλ is the resistivity times an equal path, and its mean is that of the mean conductivity. The Hall mobility is the size of the mean R over the mean resistivity, so in an anisotropic metal it mixes directions. It's left out where the anisotropy is extreme, or puts it above the mobility for every choice of axes. The ballistic conductance is per area of the named plane. x lies along a, y in the plane of a and b, and z at right angles to both.", "tests": "Our tests, as shares of a Hall tensor's largest component (or of 0.5e-10 m³/C, if that is more), for assumed scattering: in the main method, finer meshes and sheets moved about 4,000 metals' tensors at 0 K by a median 0.3%, about one in 100 by over 10%, and the worst by 56%. Our own sum over the triangles stands in for the orbits where the usual sheets failed, where ρλ differs over tenfold between directions, or where the tensors at 0 and 295 K lie very far apart. In PBEsol, VASP with BoltzTraP2 repeated 131 cells of up to 8 atoms within a median 2.5% for equal paths and 5% for equal times, though a tenth were over about 20% off, and the worst 73%. The finer settings moved the mean transverse magnetoresistance at 100 T nm by a median 0.3% of itself and up to 20%, where it's over 0.001%. HSE06's k-mesh is twice as coarse as the others', and neither it nor the phonons' meshes were tested.", "lab_check": "Our Hall coefficients missed their lab check, which was fixed beforehand for equal paths. In 15 nonmagnetic compounds at room temperature, two of them silicides and none an aluminide, the main method's differed from the measured ones by a median 59%, with one sign wrong, and 5 of 14 elements' signs were wrong too. For equal times the compounds' differed by 57%, with no sign wrong. With the phonons' own scattering they differed by 39%, with no sign wrong, in the 14 that gave a value. Most of the measurements are of films or were read off figures, and three doubtful ones were left out. Other studies of three of our worst misses, which we looked for only afterwards, differ from those used by up to tenfold and lie nearer to ours, so these figures may overstate our errors up to twofold.", "series": ["Crystals in Cmcm with 4 In, 2 Ir and 2 X in the primitive cell: Hall coefficients", "Crystals in Cmcm with 2 Ba, 4 In and 2 X in the primitive cell: Hall coefficients"], "doubts": ["Some of these results are doubtful; see the notes after them."], "with_the_phonons'_scattering": "Its phonons weren't calculated, so its stability is unchecked too.", "Hall_coefficient_at_295_K_for_assumed_scattering_1e-10_m3_C": {"r²SCAN": {"equal_mean_free_paths": {"field along a": -0.472, "field along b": 1.8, "field along c": 3.72, "mean": 1.68}, "equal_relaxation_times": {"field along a": 0.928, "field along b": 4.51, "field along c": 3.73, "mean": 3.06}}, "PBEsol": {"equal_mean_free_paths": {"field along a": -1.13, "field along b": 1.76, "field along c": 3.0, "mean": 1.21}, "equal_relaxation_times": {"field along a": 0.204, "field along b": 4.29, "field along c": 2.62, "mean": 2.37}}, "LAK": {"equal_mean_free_paths": {"field along a": 0.994, "field along b": 1.86, "field along c": 4.22, "mean": 2.36}, "equal_relaxation_times": {"field along a": 1.55, "field along b": 4.59, "field along c": 3.98, "mean": 3.38}}, "HSE06": {"equal_mean_free_paths": {"field along a": -1.53, "field along b": 1.58, "field along c": 3.49, "mean": 1.18}, "equal_relaxation_times": {"field along a": 1.1, "field along b": 4.26, "field along c": 3.36, "mean": 2.9}}, "r²SCAN with spin–orbit coupling": {"equal_mean_free_paths": {"field along a": 2.38, "field along b": 2.07, "field along c": 2.12, "mean": 2.19}, "equal_relaxation_times": {"field along a": 4.34, "field along b": 5.44, "field along c": 3.27, "mean": 4.35}}}, "its_mean_for_equal_paths": {"sign": "All 5 methods with a value have it positive, though they share that assumption.", "range_across_methods_1e-10_m3_C": 1.18, "as_percent_of_their_mean_size": 68.0}, "from_that_mean": {"r²SCAN": {"sign": "as of holes", "Hall_density_1e22_per_cm3": 3.71, "Hall_density_per_atom": 0.977, "Hall_mobility_for_each_nm_of_path_cm2_V_s": 0.8}, "PBEsol": {"sign": "as of holes", "Hall_density_1e22_per_cm3": 5.14, "Hall_density_per_atom": 1.35, "Hall_mobility_for_each_nm_of_path_cm2_V_s": 0.601}, "LAK": {"sign": "as of holes", "Hall_density_1e22_per_cm3": 2.64, "Hall_density_per_atom": 0.696, "Hall_mobility_for_each_nm_of_path_cm2_V_s": 1.1}, "HSE06": {"sign": "as of holes", "Hall_density_1e22_per_cm3": 5.3, "Hall_density_per_atom": 1.39, "Hall_mobility_for_each_nm_of_path_cm2_V_s": 0.57}, "r²SCAN with spin–orbit coupling": {"sign": "as of holes", "Hall_density_1e22_per_cm3": 2.85, "Hall_density_per_atom": 0.75, "Hall_mobility_for_each_nm_of_path_cm2_V_s": 0.953}}, "by_band_in_r²SCAN_for_equal_paths": {"about": "The bands near the Fermi level, upwards in energy, but for those with next to no part. Two that a screw axis sticks together on a face of the zone count as one.", "bands": [{"percent_of_the_conductivity": 12.7, "part_of_the_mean_Hall_coefficient_1e-10_m3_C": 2.49}, {"percent_of_the_conductivity": 81.0, "part_of_the_mean_Hall_coefficient_1e-10_m3_C": 1.1}, {"percent_of_the_conductivity": 6.2, "part_of_the_mean_Hall_coefficient_1e-10_m3_C": -1.91}]}, "magnetoresistance": {"about": "The rise of the resistivity in a field, in % and to no finer than 0.001, for equal paths. It depends only on the field times the path. A mean is over fields and currents along x, y and z. These values have no lab check.", "transverse_mean": {"r²SCAN": {"100 T nm": 2.8, "1000 T nm": 62.0}, "PBEsol": {"100 T nm": 2.9, "1000 T nm": 64.0}, "LAK": {"100 T nm": 2.8, "1000 T nm": 61.0}, "HSE06": {"100 T nm": 2.7, "1000 T nm": 61.0}, "r²SCAN with spin–orbit coupling": {"100 T nm": 2.5, "1000 T nm": 66.0}}, "longitudinal_mean": {"r²SCAN": {"100 T nm": 1.1, "1000 T nm": 18.0}, "PBEsol": {"100 T nm": 1.2, "1000 T nm": 21.0}, "LAK": {"100 T nm": 1.1, "1000 T nm": 18.0}, "HSE06": {"100 T nm": 1.0, "1000 T nm": 17.0}, "r²SCAN with spin–orbit coupling": {"100 T nm": 0.86, "1000 T nm": 15.0}}, "in_r²SCAN_at_100_T_nm": {"field along x": {"current along x": 0.65, "current along y": 4.3, "current along z": 3.3}, "field along y": {"current along x": 0.99, "current along y": 1.6, "current along z": 4.2}, "field along z": {"current along x": 0.92, "current along y": 3.2, "current along z": 0.99}}}, "Fermi_surface": {"r²SCAN": {"rho_lambda_1e-16_ohm_m2": {"along a": 16.7, "along b": 35.6, "along c": 18.3, "mean": 21.0}, "mean_speed_1e5_m_s": 5.69, "ballistic_conductance_1e15_S_m2": {"(001)": 0.373, "(100)": 0.411, "(010)": 0.235, "(110)": 0.395, "(101)": 0.404, "(011)": 0.354, "(111)": 0.392}}, "PBEsol": {"rho_lambda_1e-16_ohm_m2": {"along a": 16.1, "along b": 31.2, "along c": 18.4, "mean": 20.2}, "mean_speed_1e5_m_s": 5.26, "ballistic_conductance_1e15_S_m2": {"(001)": 0.378, "(100)": 0.427, "(010)": 0.262, "(110)": 0.413, "(101)": 0.416, "(011)": 0.365, "(111)": 0.405}}, "LAK": {"rho_lambda_1e-16_ohm_m2": {"along a": 16.8, "along b": 38.6, "along c": 18.6, "mean": 21.5}, "mean_speed_1e5_m_s": 5.74, "ballistic_conductance_1e15_S_m2": {"(001)": 0.364, "(100)": 0.405, "(010)": 0.22, "(110)": 0.389, "(101)": 0.398, "(011)": 0.343, "(111)": 0.386}}, "HSE06": {"rho_lambda_1e-16_ohm_m2": {"along a": 16.1, "along b": 34.8, "along c": 18.4, "mean": 20.7}, "mean_speed_1e5_m_s": 6.58, "ballistic_conductance_1e15_S_m2": {"(001)": 0.374, "(100)": 0.422, "(010)": 0.239, "(110)": 0.407, "(101)": 0.414, "(011)": 0.356, "(111)": 0.402}}, "r²SCAN with spin–orbit coupling": {"rho_lambda_1e-16_ohm_m2": {"along a": 17.0, "along b": 40.8, "along c": 21.3, "mean": 23.0}, "mean_speed_1e5_m_s": 5.01, "ballistic_conductance_1e15_S_m2": {"(001)": 0.319, "(100)": 0.388, "(010)": 0.21, "(110)": 0.373, "(101)": 0.383, "(011)": 0.31, "(111)": 0.371}}}, "at_0_K": {"Hall_coefficient_1e-10_m3_C": {"r²SCAN": {"equal_mean_free_paths": {"field along a": -0.869, "field along b": 1.85, "field along c": 4.71, "mean": 1.9}, "equal_relaxation_times": {"field along a": 1.59, "field along b": 4.47, "field along c": 4.16, "mean": 3.41}}}, "largest_change_of_a_component_with_finer_meshes_and_sheets_in_r²SCAN": {"equal_mean_free_paths": {"1e-10_m3_C": 0.021, "percent_of_the_largest_component": 0.4}, "equal_relaxation_times": {"1e-10_m3_C": 0.023, "percent_of_the_largest_component": 0.5}}}, "copper_calculated_likewise": {"Hall_coefficient_at_295_K_1e-10_m3_C": {"with_the_phonons'_scattering": {"r²SCAN": -0.399, "PBEsol": -0.389, "RPBE": -0.477}, "equal_mean_free_paths": {"r²SCAN": -0.357, "PBEsol": -0.358, "LAK": -0.35, "HSE06": -0.375}, "equal_relaxation_times": {"r²SCAN": -0.452, "PBEsol": -0.453, "LAK": -0.444, "HSE06": -0.472}}, "transverse_magnetoresistance_at_100_T_nm_percent": {"r²SCAN": 0.027, "PBEsol": 0.027, "LAK": 0.027, "HSE06": 0.028}}, "structure_in_r²SCAN": {"conventional_cell": {"lengths_A": [4.4699, 11.6722, 8.0721], "angles_deg": [90.0, 90.0, 90.0]}, "primitive_vectors_A": [[2.2349, -5.8361, 0.0], [2.2349, 5.8361, 0.0], [0.0, 0.0, 8.0721]], "fractional_sites": [["Ba", 0.9485, 0.0515, 0.25], ["Ba", 0.0515, 0.9485, 0.75], ["Ir", 0.2181, 0.7819, 0.25], ["Ir", 0.7819, 0.2181, 0.75], ["In", 0.6673, 0.3327, 0.0557], ["In", 0.3327, 0.6673, 0.5557], ["In", 0.6673, 0.3327, 0.4443], ["In", 0.3327, 0.6673, 0.9443]]}, "notes_on_the_results": {"doubts": ["In HSE06 the program warned of a possible lower state, with a gap or unpaired spins, though true metals can get that warning too. None was searched for.", "For a field along at least one axis, the Hall coefficient's sign depends on the scattering.", "In r²SCAN its ρλ differs 2.1-fold between directions, so a polycrystal's Hall coefficient can lie far from this mean."]}, "run_times": ["r²SCAN relaxation of the crystal, with a search for lower electronic states, in our DFT code (8 atoms): 219 s on 32 vCPUs (AMD EPYC).", "r²SCAN Fermi sheets at 295 K, with their orbits in a magnetic field, in our DFT code, in which at least one calculation stopped for want of memory: 69 s on 16 vCPUs (Intel Xeon).", "r²SCAN Fermi sheets at 295 K, with their orbits in a magnetic field, in our DFT code (8 atoms): 104 s on 16 vCPUs (Intel Xeon).", "r²SCAN Fermi sheets at 0 K, with their orbits in a magnetic field, in our DFT code, 2 runs (8 atoms): 143 to 227 s each on 16 vCPUs (AMD EPYC 9755, Intel Xeon).", "PBEsol Fermi sheets at 295 K, with their orbits in a magnetic field, in our DFT code, in which at least one calculation stopped for want of memory: 49 s on 16 vCPUs (Intel Xeon).", "PBEsol Fermi sheets at 295 K, with their orbits in a magnetic field, in our DFT code (8 atoms): 44 s on 16 vCPUs (AMD EPYC).", "LAK Fermi sheets at 295 K, with their orbits in a magnetic field, in our DFT code, in which at least one calculation stopped for want of memory: 80 s on 16 vCPUs (Intel Xeon).", "LAK Fermi sheets at 295 K, with their orbits in a magnetic field, in our DFT code (8 atoms): 62 s on 16 vCPUs (Intel Xeon).", "HSE06 Fermi sheets at 295 K, with their orbits in a magnetic field, in our DFT code, in which at least one calculation stopped for want of memory: 99 s on 16 vCPUs (AMD EPYC).", "HSE06 Fermi sheets at 295 K, with their orbits in a magnetic field, in our DFT code (8 atoms): 245 s on 16 vCPUs (Intel Xeon).", "r²SCAN with spin–orbit coupling Fermi sheets at 295 K, with their orbits in a magnetic field, in our DFT code, in which at least one calculation stopped for want of memory: 418 s on 16 vCPUs (Intel Xeon).", "r²SCAN with spin–orbit coupling Fermi sheets at 295 K, with their orbits in a magnetic field, in our DFT code (8 atoms): 454 s on 16 vCPUs (Intel Xeon).", "r²SCAN Fermi sheets at 295 K, for the sum over their triangles, in our DFT code (8 atoms): 326 s on 16 vCPUs (AMD EPYC).", "PBEsol Fermi sheets at 295 K, for the sum over their triangles, in our DFT code (8 atoms): 26 s on 16 vCPUs (AMD EPYC).", "LAK Fermi sheets at 295 K, for the sum over their triangles, in our DFT code (8 atoms): 84 s on 16 vCPUs (Intel Xeon).", "HSE06 Fermi sheets at 295 K, for the sum over their triangles, in our DFT code (8 atoms): 75 s on 16 vCPUs (AMD EPYC).", "r²SCAN with spin–orbit coupling Fermi sheets at 295 K, for the sum over their triangles, in our DFT code, 2 runs (8 atoms): 322 to 1,612 s each on 16 vCPUs (Intel Xeon)."]}